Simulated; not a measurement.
{"material": "amorphous Sb₁₈As₈Te₄₇Se₂₇", "family": "infrared chalcogenide glasses", "design": {"base": "Te", "second": "As", "second_percent": 8, "third": "Se", "third_percent": 27, "fourth": "Sb", "fourth_percent": 18}, "nominal_atomic_percent": {"As": 8.0, "Sb": 18.0, "Se": 27.0, "Te": 47.0}, "method": "One cell of this glass, which learned potentials quenched from the melt and DFT then relaxed. One cell's values scatter about the glass's. The melts were cooled under a load, which was chosen to bring six trial glasses near their measured densities. So fast a quench leaves more disorder than a real glass has, and the composition may really crystallise or unmix. VASP then calculated the cells in r²SCAN+rVV10 at one k-point, without spin. A learned potential proposes how the ions follow a strain or a field, and directions in which it slides are pinned. That can leave one cell's modulus a fifth too high. The moduli are Voigt's averages, an upper bound. Neighbours are counted within 0.4 Å of the sum of their covalent radii but not across four-membered rings, and their means are over the atoms. The mean bond length averages each kind of bond's median. The formation energy is from the elements' crystals and molecules, with no correction. The electrons' responses are plain r²SCAN's. The spectrum is of independent electrons on a finer mesh, with the empty bands raised by HSE06's shift. Tauc's line is fitted where α is 100,000 to 400,000 per cm. The index is at 1550 nm, from that spectrum alone. The index leaves out the defects' absorption, below the Tauc gap or under 0.25 eV in r²SCAN. A nearly gapless cell's index can be a fifth from the others'.", "check_against_measurements": {"summary": "Against measurements on chalcogenide films and glasses, this method's mean error, and its root-mean-square error in a change, were: density 3% low and 4% (32 cases, and 1 with no value); Young's modulus 14% low and 20% (32 cases); index 7% high and 11% (18 cases); dielectric constant κ 4% high and 24% (8 cases, and 2 with no value); Tauc gap 22% low and 29% (27 cases). Over amorphous materials of all sorts, they were 1% high and 2% for 50 bond lengths, and 1% high and 13% for 53 coordination numbers. Between like materials the Tauc gap did no better than predicting no change. There were too few cases to judge dielectric constant κ. No formation energy or thermal conductivity was compared.", "properties": {"density": {"bar": "met", "least_change_taken_as_resolved": "10%"}, "Young's modulus": {"bar": "missed, with an error in a change of 20%, against a bar of 13% and 44% for predicting no change", "least_change_taken_as_resolved": "22%"}, "refractive index": {"bar": "missed, with an error in a change of 11%, against a bar of 3.5% and 22% for predicting no change", "least_change_taken_as_resolved": "13%"}, "mean bond length": {"bar": "missed, with an error in a change of 2.7% among films, against a bar of 2% and 22% for predicting no change", "least_change_taken_as_resolved": "4%"}, "mean coordination number": {"bar": "missed, with an error in a change of 13% (15% among films), against a bar of 10% and 69% for predicting no change", "least_change_taken_as_resolved": "17%"}}, "failed": {"Tauc gap, between like materials": "an error in a change of 29%, against a bar of 9% and 24% for predicting no change"}}, "atoms_in_the_cell": {"As": 8, "Sb": 18, "Se": 27, "Te": 47}, "density_g_per_cm3": 5.548, "youngs_modulus_gpa": 21.753, "mean_coordination": 2.42, "mean_bond_length_angstrom": 2.725, "formation_energy_ev_per_atom": -0.008, "bulk_modulus_gpa": 16.894, "shear_modulus_gpa": 8.462, "failures": [], "structure_from_the_learned_potential": {"cubic_cell_side_angstrom": 14.774, "positions_angstrom": {"As": [[7.765, 7.142, 10.628], [12.96, 12.313, 7.91], [10.518, 2.758, 6.027], [5.004, 5.307, 5.852], [13.597, 2.621, 12.817], [11.619, 12.514, 1.098], [14.044, 8.105, 13.327], [12.915, 3.918, 1.544]], "Sb": [[10.065, 0.328, 3.63], [9.81, 4.194, 10.385], [6.199, 1.53, 3.914], [2.74, 7.004, 2.492], [3.549, 13.479, 3.008], [9.208, 13.797, 7.559], [5.291, 6.455, 14.135], [0.29, 0.774, 2.984], [5.288, 9.878, 3.614], [8.599, 5.917, 4.785], [8.221, 9.884, 0.962], [9.652, 10.01, 8.708], [1.24, 14.539, 11.876], [3.122, 14.045, 6.819], [3.647, 9.816, 14.638], [13.095, 5.301, 6.529], [1.738, 3.577, 6.336], [11.02, 11.729, 4.79]], "Se": [[10.075, 7.595, 6.117], [12.288, 10.365, 6.628], [14.281, 3.353, 5.061], [7.921, 5.223, 12.014], [5.49, 8.787, 13.016], [3.314, 11.895, 13.132], [11.806, 3.466, 7.996], [8.941, 6.146, 8.815], [11.136, 4.371, 4.43], [10.568, 4.158, 0.899], [5.205, 11.355, 1.354], [8.101, 14.251, 5.152], [13.82, 4.635, 14.16], [3.082, 0.772, 4.666], [0.648, 5.272, 7.965], [5.155, 0.81, 7.647], [5.712, 14.578, 2.054], [8.511, 2.251, 2.801], [7.529, 10.743, 10.194], [1.742, 14.288, 1.236], [5.35, 7.459, 1.845], [0.832, 1.666, 13.692], [9.471, 13.39, 1.658], [8.694, 11.357, 6.693], [8.148, 9.981, 3.529], [11.774, 13.899, 6.341], [5.235, 12.037, 5.299]], "Te": [[2.45, 5.932, 13.797], [12.419, 13.693, 13.25], [1.644, 12.265, 9.609], [11.038, 12.22, 9.793], [7.379, 2.734, 14.691], [14.547, 9.928, 9.329], [4.738, 4.551, 8.429], [13.421, 14.714, 10.75], [3.323, 3.008, 0.656], [1.334, 3.452, 2.554], [2.145, 2.032, 10.169], [12.641, 7.602, 8.767], [14.292, 7.035, 2.017], [10.796, 6.385, 14.323], [0.967, 0.987, 7.897], [3.476, 8.691, 8.197], [6.366, 13.716, 8.946], [1.177, 9.81, 6.737], [6.422, 7.438, 6.008], [10.791, 8.662, 3.81], [12.912, 10.166, 12.135], [8.866, 10.789, 12.428], [5.145, 11.281, 7.859], [5.793, 2.776, 12.425], [12.712, 1.324, 1.419], [2.308, 9.631, 3.403], [2.628, 6.366, 5.321], [8.864, 0.177, 11.564], [11.104, 9.932, 0.784], [8.045, 3.586, 6.532], [4.743, 0.206, 12.704], [0.006, 12.172, 13.487], [10.377, 8.513, 11.842], [12.599, 6.12, 11.057], [5.368, 3.852, 2.314], [14.713, 9.514, 0.713], [9.878, 2.09, 13.38], [7.099, 13.68, 13.349], [13.604, 8.219, 4.381], [8.241, 2.105, 9.153], [14.582, 3.877, 10.652], [3.592, 10.629, 10.657], [13.356, 12.356, 3.139], [4.96, 6.766, 10.009], [1.596, 8.006, 12.11], [8.355, 7.037, 0.777], [0.689, 12.334, 5.613]]}}, "structure_relaxed_by_dft": {"cubic_cell_side_angstrom": 14.84, "positions_angstrom": {"As": [[7.862, 7.379, 10.91], [13.176, 12.35, 7.891], [10.456, 2.69, 6.208], [4.966, 5.403, 5.806], [13.557, 2.888, 12.913], [11.666, 12.48, 1.028], [14.34, 8.073, 13.395], [12.9, 3.91, 1.659]], "Sb": [[10.088, 0.291, 3.508], [9.745, 4.321, 10.605], [6.182, 1.458, 3.946], [2.762, 7.096, 2.578], [3.474, 13.528, 2.968], [9.342, 13.879, 7.449], [5.449, 6.333, 14.472], [0.193, 0.709, 2.935], [5.409, 9.898, 3.659], [8.567, 5.914, 4.942], [8.309, 9.765, 0.973], [9.822, 10.068, 8.783], [1.077, 14.836, 11.995], [3.211, 14.078, 6.783], [3.776, 9.723, 14.733], [13.028, 5.277, 6.534], [1.654, 3.6, 6.345], [11.147, 11.813, 4.801]], "Se": [[10.108, 7.598, 6.162], [12.465, 10.415, 6.604], [14.221, 3.357, 5.085], [7.877, 5.387, 12.277], [5.659, 8.599, 13.228], [3.494, 11.912, 13.361], [11.715, 3.538, 8.127], [8.966, 6.292, 9.062], [11.059, 4.229, 4.523], [10.547, 4.099, 0.932], [5.337, 11.282, 1.393], [8.199, 14.182, 5.061], [13.782, 4.816, 14.384], [3.053, 0.74, 4.612], [0.525, 5.279, 7.959], [5.28, 0.737, 7.512], [5.666, 14.632, 2.038], [8.438, 2.147, 2.713], [7.583, 10.884, 10.068], [1.673, 14.346, 1.159], [5.409, 7.411, 2.141], [0.753, 1.918, 13.741], [9.514, 13.417, 1.554], [8.9, 11.409, 6.717], [8.185, 10.003, 3.518], [11.975, 13.931, 6.275], [5.224, 12.162, 5.247]], "Te": [[2.633, 5.819, 13.917], [12.368, 13.709, 13.344], [1.769, 12.284, 9.791], [11.299, 12.241, 9.844], [7.266, 2.555, 14.519], [0.063, 10.021, 9.045], [4.535, 4.49, 8.261], [13.312, 0.192, 10.861], [3.375, 2.977, 0.765], [1.272, 3.417, 2.568], [2.148, 2.016, 10.232], [12.761, 7.747, 8.806], [14.406, 6.985, 2.198], [10.811, 6.35, 14.531], [1.034, 0.979, 7.928], [3.653, 8.687, 8.37], [6.524, 13.705, 8.807], [1.453, 9.956, 6.377], [6.44, 7.472, 6.205], [10.939, 8.651, 3.868], [13.313, 10.034, 11.983], [8.582, 11.057, 12.437], [5.277, 11.279, 7.704], [5.725, 2.99, 12.308], [12.758, 1.329, 1.285], [2.29, 9.799, 3.294], [2.54, 6.451, 5.38], [8.977, 0.185, 11.484], [11.244, 9.869, 0.887], [7.983, 3.607, 6.681], [4.757, 0.306, 11.799], [14.573, 12.05, 13.467], [10.04, 8.636, 12.085], [12.642, 6.35, 11.149], [5.275, 3.875, 2.54], [0.015, 9.415, 0.836], [9.878, 2.128, 13.453], [6.912, 13.888, 13.025], [13.697, 8.266, 4.515], [8.181, 2.22, 9.369], [14.567, 4.231, 10.817], [3.718, 10.767, 10.954], [13.464, 12.424, 3.083], [4.787, 6.661, 9.963], [1.874, 7.99, 12.28], [8.48, 6.922, 1.173], [0.678, 12.487, 5.522]]}}, "run_times": ["melt and quench on a learned NEP in LAMMPS, and an anneal on PET-MAD-S 1.6, 6 runs (100 atoms): 611 to 790 s each on 4 vCPUs (AMD EPYC).", "r²SCAN+rVV10 relaxation in VASP, 6 runs (100 atoms): 877 to 1,863 s each on 16 vCPUs (AMD EPYC, Intel Xeon).", "r²SCAN response to a field in VASP, 2 runs (100 atoms): 1,679 to 3,924 s each on 16 vCPUs (Intel Xeon).", "r²SCAN+rVV10 force constants in VASP, 2 runs (100 atoms): 594 to 1,034 s each on 16 vCPUs (AMD EPYC, Intel Xeon).", "r²SCAN+rVV10 elastic constants in VASP, 6 runs (100 atoms): 1,041 to 2,159 s each on 16 vCPUs (AMD EPYC, Intel Xeon).", "HSE06 levels in VASP, 4 runs (100 atoms): 179 to 315 s each on 16 vCPUs (AMD EPYC, Intel Xeon).", "r²SCAN optical spectrum in VASP, 4 runs (100 atoms): 403 to 1,204 s each on 16 vCPUs (AMD EPYC, Intel Xeon).", "r²SCAN response to a field in VASP, with no result, 2 runs: 91 to 10,834 s each on 16 vCPUs (AMD EPYC)."]}